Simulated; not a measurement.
{"formula": "Ta6CrMn5", "space_group": "Cmmm", "property": "orbital make-up of the electronic states", "method": {"name": "r²SCAN, with Löwdin's projections of the states", "program": "our DFT code", "known_error": "In our tests on 61 crystals, our DFT code and VASP agreed within 0.05 eV on a centre and 1 point on a share nine times in ten, but another choice of orbitals often changes a share by 10 to 60% of itself, and typically moves a centre by 0.1 eV, or by 0.3 for an early metal's d and 0.7 for a metal's p."}, "notes": ["Our DFT code projects the states on free atoms' orbitals, made orthogonal by Löwdin's method, and our own script averages over energy, so counts and shares are approximate.", "A shell's centre is the mean energy of the middle 80% of its filled states, over all its element's atoms, and its marks are the means around their 10% and 90% points. Its count includes its share of the bonds, so a formally empty shell has one too.", "Energies are from the Fermi level, and states are counted down to −12 eV, or −17 for Ta 5d and Cr 3d. A shell may have gaps between its marks, so its centre is a mean and needn't be a level. Weight in a distant band can pull a mark far out, and the centre too.", "Densities of states are of both spins, and are converged to about 5%, except beside narrow peaks and in dips. Those at the Fermi level are averaged over about 0.1 eV, so beside a steep edge they take in its tail.", "The rest of the states lies in shells that aren't named, such as most elements' outer s, or in no orbital, as between the atoms. Most metals' empty p shells aren't projected on, so their neighbours' counts and shares take in part of that weight.", "These states are calculated without spin–orbit coupling, which would split Ta 5d.", "The remaining notes are on the crystal's structure and ground state.", "r²SCAN puts the magnetic metals Cr, Fe and Co too low in energy beside many of their compounds, so one that has been made can seem unstable, most of all where that element is among its competing phases."], "caution": "The crystal's structure or ground state is in some doubt; see the notes after the results.", "structure": {"cell": {"a": 4.312, "b": 12.946, "c": 6.102}, "sites": [["Ta", "4k", 0, 0, 0.2502], ["Ta", "8n", 0, 0.3332, 0.25], ["Cr", "2b", 0.5, 0, 0], ["Mn", "2c", 0.5, 0, 0.5], ["Mn", "4i", 0, 0.1674, 0], ["Mn", "4j", 0, 0.1671, 0.5]], "relaxed_in": "r²SCAN", "starting_structure": "a calculated one from the Alexandria database"}, "values": {"filled_shells": {"Ta 5d": {"electrons_per_atom": 4.0, "centre_eV": -2.56, "lower_mark_eV": -4.4, "upper_mark_eV": -1.0}, "Cr 3d": {"electrons_per_atom": 5.3, "centre_eV": -1.44, "lower_mark_eV": -3.6, "upper_mark_eV": -0.3}, "Mn 3d": {"electrons_per_atom": 6.0, "centre_eV": -1.7, "lower_mark_eV": -3.5, "upper_mark_eV": -0.6}}, "states_at_the_fermi_level_per_eV_per_atom": 0.48, "mean_states_per_eV_per_atom_in_ranges_from_the_fermi_level": {"−1.5 to 0 eV": 1.39, "−0.3 to 0 eV": 0.75, "0 to 0.3 eV": 0.26, "0 to 1.5 eV": 0.6}, "shares_at_the_fermi_level_percent": {"Mn 3d": 49, "Cr 3d": 20, "Ta 5d": 15, "the rest": 16}, "states_at_the_fermi_level_per_eV_per_atom_of_its_element": {"Ta 5d": 0.14, "Cr 3d": 1.18, "Mn 3d": 0.57}}, "ground_state": {"method": "r²SCAN", "program": "our DFT code", "energy_above_hull_meV_per_atom": 18, "magnetic_order": "ferromagnetic", "kind_of_order_is_decided_in_this_method": false}, "notes_on_the_results": {"notes": ["Within 1.5 eV of the Fermi level the density of states, per eV and atom and averaged over about 0.1 eV, is highest (2.23) at +1.45 eV. Within 1.5 eV of the Fermi level it is lowest (0.21) at +0.25 eV.", "The remaining notes are on the crystal's structure and ground state.", "The magnetic order is undecided, since the lowest states are too close to rank with confidence. DFT often gives a metal weak moments that the real one lacks, so this one's may not be real."]}, "run_times": {"this_property": ["Our DFT code, r²SCAN single point with density of states, 2 runs (12 atoms, 2,816-point k-mesh for the density of states, spin-polarised): 2.1 min (486 k-points) and 4.0 min (1,521 k-points) on 16 vCPUs (AMD EPYC)."]}}